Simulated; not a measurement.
{"formula": "Zn2VO(PO4)2", "space_group": "I4cm", "property": "surface energy and band edges", "of": {"face": "(1 1 0)", "terminations": ["O, with Zn at 0.17 Å beneath it as cut", "2 O, with Zn2O4P2 at 1.21 Å beneath it as cut"]}, "method": {"name": "r²SCAN+U (U = 1 eV on V) on a slab", "program": "dft"}, "notes": ["The cut parts a slightly buckled plane of atoms, and a face that ends in the whole plane can have very different values.", "The cut breaks 7.0 Zn–O (2.01 Å) and 3.5 V–O (2.01 Å) bonds per nm², for the two new faces together.", "The slab's two sides differ, so its energy and stress are their means, and any pair of numbers is in the order of the terminations.", "With a U, the d or f electrons at a face may have several states, and no other was sought.", "The slab is bare and stoichiometric. A learned potential (PET-OMat) chose its cut.", "The remaining notes are on the crystal's structure and ground state.", "r²SCAN+U can choose the wrong magnetic order, or give one to a crystal that really has none.", "A U can give moments to a compound with one d electron that really has none, as it does the metal SrVO₃, and VO₂, whose ions really pair."], "caution": "Some of these results are doubtful; see the notes after them.", "structure": {"cell": {"a": 8.91, "c": 9.07}, "sites": [["Zn", "8c", 0.1182, 0.6182, 0], ["V", "4a", 0, 0, 0.164], ["P", "8c", 0.1937, 0.6937, 0.6448], ["O", "4a", 0, 0, 0.3382], ["O", "8c", 0.105, 0.605, 0.5275], ["O", "8c", 0.1493, 0.6493, 0.797], ["O", "16d", 0.1354, 0.173, 0.6121]], "relaxed_in": "r²SCAN+U (U = 1 eV on V)", "starting_structure": "a measured one from the Crystallography Open Database", "slab": {"atoms": 84, "thickness_A": 18.9, "surface_cell": {"a": 7.76, "b": 7.76, "gamma": 108.5}}}, "values": {"mean_surface_energy_J_per_m2": null, "ionisation_energy_eV": null, "electron_affinity_eV": null}, "ground_state": {"method": "r²SCAN+U", "program": "dft", "energy_above_hull_meV_per_atom": 5, "magnetic_order": "antiferromagnetic"}, "notes_on_the_results": {"notes": ["Those differ slightly, which adds to the error of any difference between the runs, and can by itself fail a check.", "As cut, the slab has an electric field inside, from a polar cut or from charge that passes between its sides, and it wasn't relaxed. Another termination of this face needn't have one. Such a field tilts a slab's levels, and makes its energy depend on its thickness. So its figures are unreliable, and none is given as a value."], "on_the_method": {"known_error": "None applies, since it gives no value."}}, "run_times": {"this_property": ["The learned potential PET-OMat, first guess at the structure, which DFT may not use (28 atoms): 12 s on 4 vCPUs (AMD EPYC).", "The learned potential PET-OMat, screening and relaxations of candidate slabs, 7 runs: from 16 s (at most 96 atoms) to 12 min (at most 200 atoms, 6 faces) on 16 vCPUs, summing to 33 min.", "r²SCAN+U relaxation in a fixed cell, 10 runs (spin-polarised): from 56 s (28 atoms, 54 k-points, 6 steps) to 21 min (140 atoms, 9 k-points, cell with vacuum, 11 steps) on 16 vCPUs (AMD EPYC), summing to 58 min.", "r²SCAN+U relaxation in a fixed cell (140 atoms, 25 k-points, spin-polarised, cell with vacuum, 6 steps): 19 min on 32 vCPUs (AMD EPYC).", "r²SCAN+U single point, 20 runs (spin-polarised): from 12 s (28 atoms, 54 k-points) to 18 min (84 atoms, 49 k-points, cell with vacuum) on 16 vCPUs (AMD EPYC), summing to 69 min.", "r²SCAN+U single point, 2 runs (28 atoms, 36 k-points, spin-polarised): 71 s each on 4 vCPUs (AMD EPYC).", "r²SCAN+U single point, 2 runs (140 atoms, 49 k-points, spin-polarised, cell with vacuum): 24 to 38 min each on 32 vCPUs (AMD EPYC).", "r²SCAN+U single point with band energies, 2 runs (spin-polarised, cell with vacuum): 9.5 min (140 atoms, 9 k-points, bands at 17 k-points) and 10 min (168 atoms, 6 k-points, bands at 14 k-points) on 16 vCPUs (AMD EPYC).", "r²SCAN+U single point with band energies, 2 runs (28 atoms, bands at 1 k-point, spin-polarised): 19 s (16 k-points) and 26 s (3×3×3 k-mesh) on 4 vCPUs (AMD EPYC).", "r²SCAN+U single point with band energies (140 atoms, 49 k-points, bands at 20 k-points, spin-polarised, cell with vacuum): 25 min on 32 vCPUs (AMD EPYC).", "HSE06 single point with band energies (28 atoms, 16 k-points, bands at 4 k-points, spin-polarised): 90 s on 16 vCPUs (AMD EPYC).", "HSE06 single point, 3 runs (spin-polarised, cell with vacuum): from 54 min (112 atoms, 2 k-points) to 2.3 h (84 atoms, 9 k-points) on 32 vCPUs (AMD EPYC), summing to 4.4 h.", "r²SCAN+U single point (140 atoms, 9 k-points, spin-polarised, cell with vacuum): 24 min on 32 vCPUs (AMD EPYC).", "Together these used 258 vCPU-hours.", "These runs were for 5 cuts of its faces together."]}}